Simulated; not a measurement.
{"formula": "LiHoO2", "space_group": "P2_1/c", "property": "phonon spectrum", "method": {"name": "harmonic phonons by finite displacements in r²SCAN", "program": "Our DFT code for the forces and phonopy 4.13 for the interpolation, with our own scripts for the force constants and sums", "known_error": "In our tests of r²SCAN on insulators without moments, the highest optical frequency at Γ, without any longitudinal shift, was typically 1.3% from the measured one (91 crystals) and the entropy at 298 K 1.2% (62), with nine in ten within about 6 and 4%, but one soft polar mode was 30% too low."}, "notes": ["The force constants are from frozen waves at 8 distinct wavevectors, on a superlattice that is at least 12 Å across.", "The LO–TO splitting is from Born charges and ε∞ found by perturbation theory in our DFT code with r²SCAN.", "The optical frequencies at Γ are without the shift of the longitudinal modes.", "The sums over the modes are given whether or not the crystal survives to each temperature, and leave out anharmonicity and thermal expansion.", "The sums also lack the part of the 4f electrons that are held in the core.", "An instability between the calculated wavevectors could be missed, as could a weak one to a uniform strain.", "The Debye temperature is that of a Debye spectrum with the same mean frequency, and can lie far from the usual one, which rests on the sound waves.", "The dispersion's lines are in the reciprocal axes of the conventional cell, and run from Γ up to the wave that doubles the primitive cell. A point with * is interpolated, which is least sure for the lowest branches, and can make a real mode imaginary. At ζ = 0 the longitudinal modes have their shift for that direction.", "Wavevectors q are in the reciprocal axes of the conventional cell.", "Our tests of these vibrations against measurement had no crystal with a partly filled 4f shell in the core.", "The remaining notes are on the crystal's structure and ground state.", "A real form can lie above another if it is made at high pressure or temperature. DFT can also misrank two forms, as r²SCAN puts rutile above anatase, and hcp Co above bcc.", "Ho is calculated as trivalent, with its 4f electrons held in the core, so their moment and levels are left out. Its PAW file is pslibrary's, regenerated with an added f projector that was set by agreement with VASP.", "The gap in r²SCAN is usually too narrow, but the 4f levels that are left out, above all Pr's and Tb's, can really lie inside a wide gap, and make the real one narrower still."], "caution": "The crystal's structure or ground state is in some doubt; see the notes after the results.", "values": {"has_imaginary_modes": false, "highest_frequency_cm-1": 707, "optical_frequencies_at_gamma_cm-1": [93, 94, 110, 114, 122, 143, 155, 156, 174, 197, 206, 215, 221, 246, 258, 271, 282, 284, 300, 303, 342, 343, 362, 378, 385, 391, 393, 403, 419, 424, 437, 445, 453, 458, 469, 475, 483, 507, 528, 558, 563, 572, 576, 639, 648], "highest_longitudinal_frequency_at_gamma_cm-1": 707, "frequencies_at_zone_boundary_cm-1": {"q = (1/2, 0, 1/2)": [63, 63, 94, 94, 102, 102, 129, 129, 137, 137, 169, 169, 183, 183, 215, 215, 257, 257, 267, 267, 316, 316, 338, 338, 359, 359, 371, 371, 394, 394, 412, 412, 425, 425, 451, 451, 479, 479, 523, 523, 539, 539, 565, 565, 569, 569, 645, 645], "q = (0, 1/2, 0)": [66, 66, 73, 73, 117, 117, 133, 133, 150, 150, 164, 164, 198, 198, 218, 218, 258, 258, 281, 281, 298, 298, 341, 341, 355, 355, 375, 375, 389, 389, 416, 416, 435, 435, 449, 449, 455, 455, 480, 480, 557, 557, 567, 567, 597, 597, 675, 675], "q = (1/2, 0, 0)": [70, 77, 84, 93, 108, 123, 135, 135, 144, 156, 173, 179, 180, 211, 224, 225, 228, 260, 265, 285, 289, 289, 325, 351, 353, 364, 379, 383, 393, 404, 405, 411, 416, 425, 443, 446, 458, 463, 503, 515, 536, 539, 541, 564, 598, 622, 647, 690], "q = (0, 0, 1/2)": [73, 73, 86, 86, 117, 117, 139, 139, 152, 152, 160, 160, 198, 198, 232, 232, 246, 246, 284, 284, 316, 316, 332, 332, 334, 334, 384, 384, 405, 405, 411, 411, 422, 422, 442, 442, 460, 460, 515, 515, 532, 532, 560, 560, 602, 602, 667, 667], "q = (0, 1/2, 1/2)": [74, 74, 85, 85, 132, 132, 137, 137, 161, 161, 165, 165, 206, 206, 233, 233, 284, 284, 286, 286, 312, 312, 318, 318, 350, 350, 362, 362, 395, 395, 396, 396, 428, 428, 438, 438, 468, 468, 470, 470, 546, 546, 549, 549, 620, 620, 664, 664], "q = (1/2, 1/2, 0)": [75, 75, 98, 98, 126, 126, 136, 136, 159, 159, 174, 174, 216, 216, 219, 219, 266, 266, 288, 288, 307, 307, 330, 330, 337, 337, 372, 372, 393, 393, 407, 407, 427, 427, 432, 432, 462, 462, 473, 473, 542, 542, 553, 553, 618, 618, 670, 670], "q = (1/2, 1/2, 1/2)": [84, 84, 95, 95, 115, 115, 118, 118, 155, 155, 170, 170, 193, 193, 197, 197, 259, 259, 275, 275, 325, 325, 332, 332, 368, 368, 375, 375, 405, 405, 406, 406, 430, 430, 436, 436, 467, 467, 469, 469, 556, 556, 567, 567, 624, 624, 634, 634]}, "dispersion_cm-1": {"(ζ, 0, 0)": {"ζ = 0": [0, 0, 0, 93, 94, 110, 114, 123, 143, 155, 156, 174, 197, 208, 215, 221, 246, 258, 271, 282, 300, 300, 340, 342, 355, 362, 378, 385, 391, 394, 403, 419, 437, 444, 445, 453, 469, 475, 483, 507, 525, 528, 563, 572, 576, 624, 648, 694], "ζ = 1/4*": [35, 46, 88, 95, 108, 111, 123, 127, 132, 156, 162, 177, 187, 211, 218, 225, 246, 251, 267, 296, 297, 299, 309, 341, 358, 374, 383, 386, 396, 397, 403, 411, 415, 436, 442, 445, 466, 470, 503, 518, 529, 533, 554, 569, 571, 638, 641, 692], "ζ = 1/2": [70, 77, 84, 93, 108, 123, 135, 135, 144, 156, 173, 179, 180, 211, 224, 225, 228, 260, 265, 285, 289, 289, 325, 351, 353, 364, 379, 383, 393, 404, 405, 411, 416, 425, 443, 446, 458, 463, 503, 515, 536, 539, 541, 564, 598, 622, 647, 690]}, "(0, ζ, 0)": {"ζ = 0": [0, 0, 0, 93, 95, 110, 114, 122, 143, 155, 156, 175, 197, 206, 215, 223, 246, 258, 271, 282, 284, 303, 342, 343, 351, 362, 378, 385, 393, 393, 403, 419, 424, 445, 445, 459, 469, 475, 481, 483, 528, 558, 563, 568, 572, 639, 648, 689], "ζ = 1/4*": [38, 40, 73, 85, 94, 115, 128, 131, 147, 147, 158, 172, 197, 203, 215, 222, 246, 267, 269, 291, 301, 301, 315, 342, 353, 371, 375, 380, 392, 403, 414, 415, 425, 431, 431, 462, 466, 468, 481, 483, 553, 557, 563, 564, 571, 626, 660, 685], "ζ = 1/2": [66, 66, 73, 73, 117, 117, 133, 133, 150, 150, 164, 164, 198, 198, 218, 218, 258, 258, 281, 281, 298, 298, 341, 341, 355, 355, 375, 375, 389, 389, 416, 416, 435, 435, 449, 449, 455, 455, 480, 480, 557, 557, 567, 567, 597, 597, 675, 675]}, "(0, 0, ζ)": {"ζ = 0": [0, 0, 0, 93, 94, 110, 114, 129, 143, 155, 156, 174, 197, 210, 215, 221, 246, 258, 271, 282, 284, 300, 342, 343, 362, 363, 378, 385, 391, 399, 403, 419, 437, 445, 448, 453, 469, 475, 483, 507, 526, 528, 563, 572, 576, 623, 648, 683], "ζ = 1/4*": [43, 45, 80, 92, 103, 120, 124, 128, 136, 154, 165, 175, 191, 206, 217, 228, 243, 260, 272, 290, 293, 305, 334, 339, 347, 366, 373, 383, 398, 401, 409, 420, 422, 431, 439, 449, 464, 469, 508, 518, 522, 531, 563, 567, 574, 621, 654, 679], "ζ = 1/2": [73, 73, 86, 86, 117, 117, 139, 139, 152, 152, 160, 160, 198, 198, 232, 232, 246, 246, 284, 284, 316, 316, 332, 332, 334, 334, 384, 384, 405, 405, 411, 411, 422, 422, 442, 442, 460, 460, 515, 515, 532, 532, 560, 560, 602, 602, 667, 667]}}, "density_of_states": {"bin_width_cm-1": 40, "percent_of_modes": [0, 4, 7, 10, 7, 6, 6, 7, 6, 9, 11, 8, 3, 6, 4, 3, 3, 1]}, "mean_frequency_cm-1": 335, "mean_frequency_by_element_cm-1": {"Li": 390, "Ho": 147, "O": 402}, "debye_temperature_of_the_mean_frequency_K": 643, "widest_gap_cm-1": 0, "zero_point_energy_meV_per_atom": 62.4, "vibrational_free_energy_meV_per_atom": {"50 K": 62, "100 K": 61, "200 K": 51, "298 K": 34, "600 K": -54, "1000 K": -228}, "vibrational_entropy_J_per_K_mol_atoms": {"50 K": 1.3, "100 K": 4.9, "200 K": 13.0, "298 K": 20.0, "600 K": 35.3, "1000 K": 47.5}, "isochoric_heat_capacity_J_per_K_mol_atoms": {"50 K": 2.9, "100 K": 7.9, "200 K": 15.7, "298 K": 19.6, "600 K": 23.4, "1000 K": 24.4}, "isochoric_specific_heat_at_298_K_J_per_g_K": 0.385, "mean_on_site_force_constant_N_per_m": {"Li": 72, "Ho": 278, "O": 168}, "rms_displacement_along_one_axis_at_298_K_Å": {"Li": 0.131, "Ho": 0.065, "O": 0.081}, "rms_displacement_along_one_axis_at_0_K_Å": {"Li": 0.089, "Ho": 0.03, "O": 0.056}, "rms_displacement_by_axis_at_298_K_Å": {"Li": {"a": 0.149, "b": 0.102, "c": 0.171}, "Ho": {"a": 0.066, "b": 0.065, "c": 0.066}, "O": {"a": 0.081, "b": 0.078, "c": 0.087}}}, "structure": {"cell": {"a": 6.144, "b": 6.086, "c": 6.236, "beta": 119.42}, "sites": [["Li", "4e", 0.2062, 0.157, 0.432], ["Ho", "4e", 0.2676, 0.6311, 0.5231], ["O", "4e", 0.0474, 0.6079, 0.7364], ["O", "4e", 0.4869, 0.1742, 0.1509]], "relaxed_in": "r²SCAN", "starting_structure": "a calculated one from the Materials Project"}, "ground_state": {"method": "r²SCAN", "program": "our DFT code", "energy_above_hull_meV_per_atom": 13, "magnetic_order_without_4f_moments": "none"}, "notes_on_the_results": {"notes": ["The zone's boundary is listed only where a wave doubles the cell. The softest mode there has 86% of its kinetic energy on Ho. Li moves furthest.", "The spectrum has no gap wider than 6 cm⁻¹.", "The remaining notes are on the crystal's structure and ground state.", "The crystal lies 13 meV per atom above another structure of this formula, one built by analogy with a form of LiDyO₂, in space group Pnma."]}, "run_times": {"this_property": ["Our DFT code, r²SCAN single point, 25 runs (16 atoms, 4×4×4 k-mesh): 11 to 22 s each on 4 vCPUs (AMD EPYC), summing to 7.3 min.", "Our DFT code, r²SCAN single point, 84 runs (32 atoms, 32 k-points): 10 to 16 s each on 16 vCPUs, summing to 18 min.", "Our DFT code, r²SCAN DFPT permittivity and Born charges with their ground state (16 atoms, 48 k-points, 96-point k-mesh for the field's response in a reduced basis, 6×6×6 k-mesh for the sum of the electric susceptibility): 92 s on 16 vCPUs (AMD EPYC).", "phonopy, phonon spectrum and thermal properties from given force constants (16 atoms): 5 s on 4 vCPUs (AMD EPYC).", "phonopy, phonon density of states from given force constants (16 atoms): 3 s on 4 vCPUs (AMD EPYC).", "phonopy, phonon dispersion from given force constants (16 atoms): 2 s on 4 vCPUs (AMD EPYC).", "Together these used 5.8 vCPU-hours."]}}